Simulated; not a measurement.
{"formula": "Hf2ZrIrN", "space_group": "Cmcm", "property": "orbital make-up of the electronic states", "method": {"name": "r²SCAN, with Löwdin's projections of the states", "program": "our DFT code", "known_error": "In our tests on 61 crystals, our DFT code and VASP agreed within 0.05 eV on a centre and 1 point on a share nine times in ten, but another choice of orbitals often changes a share by 10 to 60% of itself, and typically moves a centre by 0.1 eV, or by 0.3 for an early metal's d and 0.7 for a metal's p."}, "notes": ["Our DFT code projects the states on free atoms' orbitals, made orthogonal by Löwdin's method, and our own script averages over energy, so counts and shares are approximate.", "A shell's centre is the mean energy of the middle 80% of its filled states, over all its element's atoms, and its marks are the means around their 10% and 90% points. Its count includes its share of the bonds, so a formally empty shell has one too.", "What a shell has below the lowest energy that is counted, as in the 2s bands of N, O and F, is left out, so its count can be short.", "Energies are from the Fermi level, and states are counted down to −12 eV. A shell may have gaps between its marks, so its centre is a mean and needn't be a level. Weight in a distant band can pull a mark far out, and the centre too.", "Densities of states are of both spins, and are converged to about 5%, except beside narrow peaks and in dips. Those at the Fermi level are averaged over about 0.1 eV, so beside a steep edge they take in its tail.", "The rest of the states lies in shells that aren't named, such as most elements' outer s, or in no orbital, as between the atoms. Most metals' empty p shells aren't projected on, so their neighbours' counts and shares take in part of that weight.", "These states are calculated without spin–orbit coupling, which would split Hf 5d and Ir 5d."], "values": {"filled_shells": {"Hf 5d": {"electrons_per_atom": 2.8, "centre_eV": -2.76, "lower_mark_eV": -5.6, "upper_mark_eV": -0.5}, "Zr 4d": {"electrons_per_atom": 2.9, "centre_eV": -2.48, "lower_mark_eV": -5.5, "upper_mark_eV": -0.5}, "Ir 5d": {"electrons_per_atom": 7.9, "centre_eV": -3.36, "lower_mark_eV": -4.4, "upper_mark_eV": -1.9}, "N 2p": {"electrons_per_atom": 4.1, "centre_eV": -5.03, "lower_mark_eV": -6.4, "upper_mark_eV": -3.0}}, "states_at_the_fermi_level_per_eV_per_atom": 0.42, "mean_states_per_eV_per_atom_in_ranges_from_the_fermi_level": {"−1.5 to 0 eV": 0.6, "−0.3 to 0 eV": 0.4, "0 to 0.3 eV": 0.44, "0 to 1.5 eV": 0.56}, "shares_at_the_fermi_level_percent": {"Hf 5d": 42, "Ir 5d": 23, "Zr 4d": 20, "N 2p": 2, "the rest": 13}, "states_at_the_fermi_level_per_eV_per_atom_of_its_element": {"Hf 5d": 0.44, "Zr 4d": 0.43, "Ir 5d": 0.48, "N 2p": 0.046}}, "structure": {"cell": {"a": 3.262, "b": 11.473, "c": 8.829}, "sites": [["Hf", "8f", 0, 0.3692, 0.0578], ["Zr", "4c", 0, 0.0549, 0.25], ["Ir", "4c", 0, 0.7482, 0.25], ["N", "4a", 0, 0, 0]], "relaxed_in": "r²SCAN", "starting_structure": "a calculated one, made by putting other elements into a structure from the Materials Project or the Crystallography Open Database and relaxing it with the learned potential PET-OMat"}, "ground_state": {"method": "r²SCAN", "program": "our DFT code", "energy_above_hull_meV_per_atom": 8, "magnetic_order": "none"}, "notes_on_the_results": {"notes": ["Within 1.5 eV of the Fermi level the density of states, per eV and atom and averaged over about 0.1 eV, is highest (0.83) at +1.40 eV. Within 1.5 eV of the Fermi level it is lowest (0.39) at −0.15 eV."]}, "run_times": {"this_property": ["Our DFT code, r²SCAN single point with density of states (10 atoms, 484 k-points, 3,528-point k-mesh for the density of states): 53 s on 16 vCPUs (AMD EPYC)."]}}